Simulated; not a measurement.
{"formula": "Cs3Fe2F9", "space_group": "P6_3/mmc", "property": "relaxed structure and formation energy", "method": {"name": "r²SCAN+U (U = 2.5 eV on Fe)", "program": "dft", "known_error": "On oxides and halides with a U in our tests, it missed measured formation enthalpies by 0.03 eV per atom and volumes by 1% on average. Its competing phases and elements may have used any of our builds. Put on one zero, their energies agreed within 0.13 meV per atom in nine of ten, but about one magnetic run in fifty ended in another state."}, "notes": ["A learned potential took the relaxation's first steps, and DFT finished it. No distortion of lower symmetry was looked for, except any that an order of spins or orbitals brings, so the crystal may be unstable against one.", "The hull is built from a list of measured and predicted phases of these elements, in the same method. Most of those were relaxed by a learned potential and then loosely by DFT, which in a few left the potential's cell as it was.", "The energies of the metals with a U, and of O₂, F₂ and Cl₂, each have a shift that is fitted to measured formation enthalpies.", "In our tests on fluorides of Cr and Co, the method favoured the metal's higher valence by about 0.2 eV per metal atom, which bears on the energy above the hull.", "A label such as Cs1 counts that element's sites, in the structure's order.", "The formation energy is relative to bcc Cs, Fe's fitted energy and F₂'s fitted energy.", "In our tests on five chlorides and bromides, the gap in r²SCAN with a U was up to 1.5 eV too narrow. We have tested no fluoride, whose gap may be several eV too narrow.", "r²SCAN+U can choose the wrong magnetic order, or give one to a crystal that really has none."], "caution": "Some of these results are doubtful; see the notes after them.", "values": {"formation_energy_eV_per_atom": -2.887, "energy_above_hull_meV_per_atom": 0, "band_gap_eV": 3.97, "gap_is_direct": true, "least_direct_gap_eV": 3.97, "density_g_per_cm3": 4.4, "volume_Å3_per_atom": 18.35, "magnetic_order": "antiferromagnetic", "kind_of_order_is_decided_in_this_method": false, "net_moment_μB_per_formula_unit": 0.0, "dimensions_of_bonding": 3, "is_polar": false, "nearest_neighbours_Å": {"Fe–F": 1.87, "Cs–F": 3.06}, "neighbours": {"Cs1": "12 F (6 at 3.06 and 6 at 3.19 Å) [distorted CsF₁₂ anticuboctahedron]", "Cs2": "12 F (3 at 3.12, 6 at 3.20 and 3 at 3.46 Å) [CsF₁₂ anticuboctahedron]", "Fe": "6 F (3 at 1.87 and 3 at 2.06 Å) [FeF₆ octahedron, uneven bonds, angles 76 to 100°]", "F1": "2 Fe at 2.06 Å (90° apart) and 4 Cs (2 at 3.19 and 2 at 3.46 Å)", "F2": "1 Fe at 1.87 Å and 4 Cs (1 at 3.06, 1 at 3.12 and 2 at 3.20 Å)"}, "shortest_distances_of_other_pairs_Å": {"Fe–Fe": 2.91, "Cs–Fe": 3.86}, "lowest_mixture_of_other_formulas": [{"formula": "Cs2FeF5", "space_group": "Pnma", "share_of_atoms": 0.571, "formation_energy_eV_per_atom": -2.917, "structure_is_from": "the Materials Project"}, {"formula": "CsFeF4", "space_group": "P4/nmm", "share_of_atoms": 0.429, "formation_energy_eV_per_atom": -2.847, "structure_is_from": "the Materials Project"}], "energy_above_that_mixture_meV_per_atom": 0}, "measured": ["Measured at an unlisted temperature: a = 6.347 Å and c = 14.805 Å (Dance et al., Journal of Solid State Chemistry 63, 446, 1986; COD 1529789). The relaxed volume is 0.5% smaller. In the measured cell, the relaxed fractional coordinates put every atom within 0.03 Å of its measured place.", "Measured: volume 18.45 Å³/atom (diffraction)."], "structure": {"cell": {"a": 6.341, "c": 14.754}, "sites": [["Cs", "2c", "1/3", "2/3", 0.25], ["Cs", "4f", "1/3", "2/3", 0.5688], ["Fe", "4e", 0, 0, 0.1513], ["F", "6h", 0.867, 0.734, 0.25], ["F", "12k", 0.151, 0.302, 0.093]], "relaxed_in": "r²SCAN+U (U = 2.5 eV on Fe)", "before_relaxation": {"source": "a measured one from the Crystallography Open Database", "space_group": "P6_3/mmc", "cell": {"a": 6.347, "c": 14.805}, "sites": [["Cs", "2c", "1/3", "2/3", 0.25], ["Cs", "4f", "1/3", "2/3", 0.5673], ["Fe", "4e", 0, 0, 0.1515], ["F", "6h", 0.8688, 0.7376, 0.25], ["F", "12k", 0.1494, 0.2988, 0.094]]}}, "notes_on_the_results": {"notes": ["Through its 6 F, Fe shares a face with 1 Fe. That count leaves out Cs.", "No other structure of this formula was found to lie lower.", "The relaxed crystal is itself among the listed phases, one from the Materials Project, and the Materials Project or the COD lists a sample in its space group.", "The magnetic order is undecided, since the lowest states are too close to rank with confidence.", "Occupations of the d shells' natural orbitals, out of 1 for each spin, with U = 2.5 eV on Fe: Fe, majority 1.00, 0.99 × 4 and minority 0.20 × 2, 0.09 × 3.", "The band gap is direct, at A. The valence bands are as high at L, to within 0.01 eV. The conduction bands are as low at Γ, to within 0.01 eV."]}, "run_times": {"relaxation_and_ground_state": ["The learned potential PET-OMat, first guess at the structure, which DFT may not use (28 atoms): 10 s on 4 vCPUs (Intel Xeon).", "r²SCAN+U single point, 15 runs: from 15 s (28 atoms, 32 k-points, light settings) to 2.0 min (56 atoms, 16 k-points, spin-polarised, light settings) on 4 vCPUs, summing to 12 min.", "r²SCAN+U single point (28 atoms, 108 k-points, spin-polarised): 19 s on 16 vCPUs (AMD EPYC).", "r²SCAN+U relaxation (28 atoms, 32 k-points, spin-polarised, 7 steps): 13 s on 16 vCPUs (AMD EPYC).", "r²SCAN+U single point with band energies (28 atoms, 108 k-points, bands at 41 k-points, spin-polarised): 5 s on one H100 GPU.", "r²SCAN+U single point with band energies (28 atoms, 108 k-points, bands at 27 k-points, spin-polarised): 32 s on 16 vCPUs (AMD EPYC).", "Together these used 67 vCPU-minutes and 5 s of an H100."]}}